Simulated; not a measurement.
{"formula": "C11H15N3O4S", "space_group": "P-1", "property": "refractive index and optical absorption", "method": {"name": "r²SCAN+rVV10 by independent particles, moved to HSE06's gap, without excitons, local fields, phonons or spin–orbit coupling", "program": "dft", "known_error": "In our tests on three crystals of molecules or rare-gas atoms the refractive index was 6 to 9% too high, partly because their relaxed cells are denser than the measured ones."}, "notes": ["Local fields, which are strong in a molecule or a molecular ion, would lower the index most along its bonds, and can halve the birefringence, though they hardly changed a carbonate's.", "The onsets rest on HSE06's gap, which is too narrow in such crystals, and leave out excitons, which lower a real edge and so take back much of that error, or reverse it. In our two tests, that gap lay 0.3 and 0.4 eV above the measured edge of absorption.", "Coordinates of k are in the reciprocal axes of the conventional cell.", "The remaining notes are on the crystal's structure and ground state.", "In a crystal of molecules, the gap in r²SCAN+rVV10 was typically 35 to 45% narrower than by G₀W₀ in our tests."], "caution": "Some of these results are doubtful; see the notes after them.", "values": {"refractive_index_at_long_wavelengths": 1.74, "electronic_permittivity": 3.02, "refractive_index_at_589_nm": 1.79, "refractive_index_at_589_nm_by_polarisation": {"at 18° from c": 1.66, "at 36° from a": 1.83, "at 36° from b": 1.88}, "birefringence_at_long_wavelengths": 0.174, "birefringence_at_589_nm": 0.224, "abbe_number": 15, "onset_of_direct_absorption_at_1_per_μm_eV": 3.36, "onset_above_band_gap_eV": 0.05, "onset_of_direct_absorption_at_10_per_μm_eV": 3.43, "direct_absorption_at_589_nm_per_μm": 0, "efficiency_of_an_ideal_solar_cell_0.5_μm_thick_by_direct_absorption_percent": 1.7}, "structure": {"cell": {"a": 6.043, "b": 10.142, "c": 11.544, "alpha": 113.57, "beta": 101.02, "gamma": 92.12}, "sites": [["C", "2i", 0.0346, 0.1122, 0.4308], ["C", "2i", 0.0053, 0.6193, 0.1924], ["C", "2i", 0.0984, 0.6375, 0.9252], ["C", "2i", 0.1591, 0.4978, 0.885], ["C", "2i", 0.125, 0.3373, 0.1085], ["C", "2i", 0.1351, 0.9884, 0.6918], ["C", "2i", 0.2266, 0.5928, 0.2269], ["C", "2i", 0.2658, 0.8942, 0.8501], ["C", "2i", 0.2896, 0.4538, 0.1853], ["C", "2i", 0.3746, 0.6751, 0.5839], ["C", "2i", 0.4555, 0.8345, 0.6718], ["H", "2i", -0.0376, 0.7288, 0.2247], ["H", "2i", 0.045, 0.8392, 0.4871], ["H", "2i", 0.0461, 0.0486, 0.7666], ["H", "2i", 0.1178, 0.1994, 0.4155], ["H", "2i", 0.1654, 0.052, 0.4573], ["H", "2i", 0.1362, 0.953, 0.8962], ["H", "2i", 0.1725, 0.2286, 0.0737], ["H", "2i", 0.2273, 0.6612, 0.507], ["H", "2i", 0.2386, 0.0661, 0.6741], ["H", "2i", 0.332, 0.4793, 0.9141], ["H", "2i", 0.3286, 0.6166, 0.6389], ["H", "2i", 0.389, 0.1541, 0.2573], ["H", "2i", 0.4639, 0.4367, 0.2118], ["H", "2i", 0.5115, 0.6259, 0.5389], ["H", "2i", 0.4912, 0.8947, 0.616], ["O", "2i", 0.1993, 0.9076, 0.0895], ["O", "2i", 0.3433, 0.837, 0.3517], ["O", "2i", 0.4032, 0.3109, 0.6651], ["O", "2i", 0.4987, 0.7445, 0.08], ["N", "2i", 0.2893, 0.9078, 0.7443], ["N", "2i", 0.3903, 0.815, 0.8972], ["N", "2i", 0.4013, 0.7149, 0.31], ["S", "2i", 0.3106, 0.7897, 0.0133]], "relaxed_in": "r²SCAN+rVV10", "starting_structure": "a measured one from the Crystallography Open Database"}, "ground_state": {"method": "r²SCAN+rVV10", "program": "dft", "energy_above_hull_meV_per_atom": 306, "magnetic_order": "none"}, "notes_on_the_results": {"notes": ["Every transition is moved up by 0.92 eV, which makes the least direct gap 3.33 eV, as in HSE06. That is also its band gap, to within 0.02 eV.", "The transition across r²SCAN+rVV10's least direct gap, at the zone-boundary point k = (0.5, 0.5, −0.5), is forbidden or nearly so: its Kane energy 2|p|²/m is under 0.01 eV. The first transition at that point whose mean Kane energy is 1 eV or more lies 2.07 eV higher.", "Some polarisation reaches 1 per μm at 3.34 eV, but from 3.82 to 4.11 eV none does, and only at 4.31 eV do they all. The first polarisation lies at 45° from b and the last nearly perpendicular to the ac plane, 34° apart. In between, the strongest absorption falls back to 0.00 per μm, at 3.95 eV.", "Up to 10 eV, the mean ε₂, smoothed by 0.1 eV, has 5 peaks, of which the lowest in energy and the most prominent are 2.0 at 3.6 eV, 1.8 at 4.6 eV, 3.2 at 5.4 eV and 2.7 at 6.4 eV.", "A weaker band lies below the main absorption, and the onset at 1 per μm may be either's.", "The remaining notes are on the crystal's structure and ground state.", "Its volume ends 8% smaller than in the measured structure from which it began. The calculation leaves out thermal and zero-point expansion."]}, "run_times": {"this_property": ["HSE06 single point with band energies (68 atoms, 16 k-points, bands at 4 k-points): 90 s on 32 vCPUs (Intel Xeon).", "r²SCAN+rVV10 single point with independent-particle optics (68 atoms, 40 k-points, 20-point k-mesh for the optics, 262 bands, k·p interpolation between the k-points): 80 s on 16 vCPUs (Intel Xeon).", "r²SCAN+rVV10 single point with independent-particle optics (68 atoms, 40 k-points, 1 k-point for the optics, 87 empty bands): 60 s on 16 vCPUs (Intel Xeon).", "Together these used 85 vCPU-minutes."]}}